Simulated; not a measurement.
{"material": "amorphous SiO₂/largely crystalline HfO₂ with an oxide layer of 75% In and 25% Ho", "family": "dipole layers between amorphous silica and largely crystalline hafnia", "design": {"dopant": "Ho", "codopant": "In", "share": 75}, "added_cations_1e14_per_cm2": {"Ho": 1.81, "In": 5.44}, "method": "Learned potentials made this structure. NEP89 quenched the two films, and PET-MAD relaxed them, and then, with every mass set to 25 u, melted the middle of the stack at 5000 K, held it at 3200 K for 4.5 ps, cooled it to 1400 K in 9 ps and then to 100 K, and relaxed it. r²SCAN in our DFT code at 500 eV (PAW, Γ point, dipole correction) then relaxed it for up to 12 steps, towards 0.12 eV/Å. Atoms tagged 0 stayed where the potentials put them, and those tagged 2 moved as one body. The undoped stacks' and crystalline oxides' values were calculated beforehand in our DFT code, with the same PAW files. A threshold shift is the vacuum step of a blank, which is the same stack with a layer of HfO₂, less this stack's. The learned potential is poor for open 4f shells, so it melted Y in place of Ho, and only the DFT relaxation tells the two apart. There Ho is trivalent, with its 4f electrons held in the core, so their levels are left out of the gap.", "check_against_measurements": "This method missed its check: for six elements, differences between mean shifts were 0.32 V off, where 0.25 was allowed and predicting no change gives 0.44. That supports a large change's direction, and not its size. The other quantities are unchecked. No measured shift was compared for Ho. No measured shift was compared for In.", "limits": "There is no silicon channel, gate metal or fixed charge, and the layer was put at the interface by hand. The potentials have no explicit long-range electrostatics. PET-MAD's energies favour large dipoles more than r²SCAN's do, so it probably exaggerates differences between layers. The slab's free faces can set its gap. The melt's height is fixed by an assumed volume for each oxide, which the added thickness mostly repeats.", "note": "This is one small glass. Its step scatters from glass to glass by 0.6 to 1.2 V, depending on the layer, so only the mean of many is a prediction. A state's shares are as our DFT code divides it among the atoms, and another division would give other shares.", "caution": "Some of these results are doubtful; see the notes after them.", "zero_of_the_shifts": "The blank only adds HfO₂ to HfO₂, which should shift nothing, yet its vacuum step lies 0.26 ± 0.05 V from that of the stack with no layer, for an unknown cause. So the zero of these shifts is unsure by about that much, and those from the blank were mostly more negative than the measured ones. This layer's mean shift is negative from the blank and positive from the stack with no layer, so the calculation doesn't show which way it moves a threshold.", "threshold_shift_of_all_cells_V": {"mean": -0.193, "standard_error": 0.067, "cells": 126, "mean_from_the_stack_with_no_layer": 0.059}, "r2SCAN": {"vacuum_step_hafnia_less_silica_eV": -2.249, "slab_gap_eV": 2.744, "highest_filled_state_shares": {"O": 0.96, "Si": 0.03, "Hf": 0.0, "In": 0.01, "Ho": 0.0}, "lowest_empty_state_shares": {"O": 0.49, "Si": 0.01, "Hf": 0.12, "In": 0.38, "Ho": 0.01}, "threshold_shift_V": 0.631, "largest_force_left_eV_per_angstrom": 0.135, "dopants": {"Ho": {"effective_coordination_number": 5.36, "oxygen_bond_angstrom": 2.249, "share_of_its_oxygens_on_Si": 0.45, "share_of_its_oxygens_on_Hf": 0.73}, "In": {"effective_coordination_number": 4.65, "oxygen_bond_angstrom": 2.147, "share_of_its_oxygens_on_Si": 0.46, "share_of_its_oxygens_on_Hf": 0.69}}, "Si_O_Si_bridges": 39, "oxygens_on_one_Si": 18, "O_O_bonds": 0}, "structure_from_the_learned_potentials": {"cell_angstrom": [10.5, 10.5, 29.0], "elements": "O O O O O O Si Si O Si Si O Si Si O O O Si O O O O O Si O Si O O O O O O Si O O Si Si Si O Si O O O O Si O O O Si O O Si Si Si O Si O O O Si O Si O O O Si O O O Si O O O Hf O Hf O O Hf O O O O O Hf Hf O O O O O O Hf O Hf O O O O Hf O O O O O O Hf Hf Hf Hf O O Hf O O O Hf Hf O O O Hf O O O Hf Hf Hf O Hf O O O Hf Hf O O Hf O O O O O Hf O O O O O O In Ho O In Ho In In O O In O O O In", "tags": "01001011010111000000111110000110010111011001010100001110001000111111111121122112221212221211211211112221111212112222212221212222212112111211211111111111111111111111", "positions_angstrom": [[6.141, 8.973, 7.318], [0.392, 5.528, 11.194], [9.391, 1.949, 9.078], [10.166, 5.298, 6.272], [0.846, 7.748, 9.919], [6.963, 2.756, 8.431], [8.33, 3.201, 9.297], [1.124, 10.444, 15.465], [1.742, 6.793, 5.5], [4.815, 8.658, 10.31], [8.683, 5.002, 6.878], [8.804, 0.081, 11.177], [10.422, 7.072, 11.067], [2.838, 5.879, 13.886], [5.403, 3.307, 6.473], [3.148, 7.397, 7.677], [1.824, 9.548, 8.002], [3.17, 6.574, 6.272], [3.683, 3.306, 8.451], [4.172, 9.455, 9.068], [4.319, 9.64, 11.54], [0.915, 3.207, 12.466], [8.842, 7.305, 10.77], [3.672, 3.179, 10.04], [4.356, 7.071, 10.305], [0.199, 6.823, 6.023], [8.494, 9.266, 6.594], [4.538, 7.1, 5.544], [6.724, 8.22, 5.023], [5.985, 1.015, 12.376], [2.715, 5.197, 12.438], [7.877, 6.436, 6.657], [0.592, 8.653, 8.588], [2.178, 3.673, 10.371], [10.077, 9.801, 9.072], [9.011, 0.374, 9.624], [0.94, 8.094, 13.841], [6.358, 4.052, 18.119], [7.638, 0.006, 8.833], [7.271, 7.408, 11.147], [6.615, 3.512, 13.478], [3.407, 5.007, 6.524], [8.854, 4.558, 8.452], [0.132, 7.811, 12.5], [5.357, 8.448, 5.962], [8.954, 4.386, 13.489], [4.016, 9.436, 6.304], [2.414, 7.445, 13.794], [8.147, 7.855, 5.812], [7.968, 3.675, 6.193], [6.979, 1.038, 6.485], [7.304, 10.127, 7.306], [4.476, 0.76, 11.772], [5.226, 5.693, 9.97], [8.672, 1.89, 13.294], [4.506, 4.257, 7.44], [0.11, 7.644, 7.425], [5.345, 5.358, 8.353], [7.789, 1.427, 16.279], [3.329, 9.028, 7.752], [9.567, 7.525, 5.044], [6.842, 2.643, 6.821], [8.069, 3.371, 10.958], [3.613, 1.475, 12.95], [1.774, 5.097, 14.871], [8.066, 3.264, 12.64], [4.68, 4.322, 10.648], [1.115, 9.685, 14.042], [6.662, 5.977, 10.663], [1.507, 4.413, 11.626], [10.196, 10.055, 16.214], [4.128, 1.678, 10.463], [10.372, 3.637, 23.975], [5.05, 1.115, 19.674], [9.811, 7.856, 19.912], [10.371, 10.327, 22.45], [5.121, 9.209, 22.162], [6.934, 5.217, 20.372], [8.896, 8.155, 16.13], [5.12, 6.487, 21.963], [5.122, 3.957, 22.153], [6.869, 3.638, 23.972], [9.967, 4.844, 20.269], [8.621, 9.212, 22.157], [5.365, 6.59, 19.892], [6.871, 5.076, 22.443], [10.373, 6.443, 23.915], [10.369, 1.194, 23.926], [5.041, 0.057, 17.958], [1.62, 9.207, 22.158], [6.061, 2.753, 19.034], [3.532, 5.115, 20.382], [1.62, 7.735, 23.547], [3.25, 2.25, 19.057], [6.482, 10.408, 16.415], [8.622, 3.962, 22.161], [5.399, 0.797, 15.1], [6.814, 10.473, 20.305], [6.008, 3.861, 16.5], [3.613, 8.749, 17.423], [5.129, 1.236, 21.966], [8.621, 6.49, 21.96], [3.368, 8.883, 23.977], [7.172, 7.691, 19.637], [1.407, 6.129, 19.027], [5.254, 8.604, 16.13], [5.009, 2.327, 14.063], [1.621, 2.488, 23.551], [8.588, 6.158, 19.461], [5.12, 7.736, 23.55], [1.844, 9.146, 18.762], [2.962, 6.973, 16.763], [10.373, 5.074, 22.444], [3.372, 6.441, 23.919], [1.625, 6.484, 21.961], [10.369, 8.884, 23.974], [3.371, 10.321, 22.449], [1.266, 7.784, 20.029], [6.87, 6.444, 23.918], [6.871, 8.885, 23.975], [8.622, 1.242, 21.966], [1.59, 0.775, 19.713], [1.623, 3.955, 22.157], [4.187, 7.937, 19.158], [3.372, 3.635, 23.974], [3.372, 5.073, 22.444], [8.62, 7.74, 23.545], [5.122, 2.49, 23.548], [3.374, 1.193, 23.918], [8.447, 9.554, 19.575], [1.617, 1.235, 21.968], [8.052, 9.36, 17.618], [8.867, 1.325, 18.809], [6.871, 10.328, 22.45], [9.632, 1.539, 16.926], [0.769, 2.66, 20.0], [6.979, 7.8, 12.698], [8.621, 2.489, 23.552], [2.274, 4.188, 17.483], [9.443, 6.787, 17.529], [6.875, 1.195, 23.926], [9.838, 3.517, 16.192], [3.404, 0.06, 20.39], [2.068, 4.139, 19.479], [0.947, 1.574, 15.323], [7.612, 9.402, 14.83], [3.722, 3.086, 15.448], [10.368, 10.305, 20.357], [7.918, 4.556, 18.108], [1.012, 1.278, 17.869], [0.234, 3.335, 14.281], [0.976, 6.006, 16.786], [6.444, 8.565, 10.325], [7.78, 0.042, 12.923], [7.881, 4.446, 15.494], [2.661, 2.04, 16.848], [4.066, 5.018, 16.454], [7.622, 6.657, 15.496], [5.271, 5.321, 18.283], [6.023, 7.566, 14.496], [2.536, 10.224, 16.267], [0.112, 7.518, 15.155], [4.398, 5.896, 14.493], [9.181, 2.801, 20.198]]}, "structure_after_r2SCAN": {"cell_angstrom": [10.5, 10.5, 29.0], "elements": "O O O O O O Si Si O Si Si O Si Si O O O Si O O O O O Si O Si O O O O O O Si O O Si Si Si O Si O O O O Si O O O Si O O Si Si Si O Si O O O Si O Si O O O Si O O O Si O O O Hf O Hf O O Hf O O O O O Hf Hf O O O O O O Hf O Hf O O O O Hf O O O O O O Hf Hf Hf Hf O O Hf O O O Hf Hf O O O Hf O O O Hf Hf Hf O Hf O O O Hf Hf O O Hf O O O O O Hf O O O O O O In Ho O In Ho In In O O In O O O In", "tags": "01001011010111000000111110000110010111011001010100001110001000111111111121122112221212221211211211112221111212112222212221212222212112111211211111111111111111111111", "positions_angstrom": [[6.141, 8.973, 7.318], [0.333, 5.54, 11.095], [9.391, 1.949, 9.078], [10.166, 5.298, 6.272], [0.901, 7.756, 9.898], [6.963, 2.756, 8.431], [8.331, 3.207, 9.259], [1.089, 10.708, 15.136], [1.742, 6.793, 5.5], [4.838, 8.674, 10.304], [8.683, 5.002, 6.878], [8.851, 0.148, 11.16], [10.392, 7.088, 10.969], [2.78, 6.114, 13.707], [5.403, 3.307, 6.473], [3.148, 7.397, 7.677], [1.824, 9.548, 8.002], [3.17, 6.574, 6.272], [3.683, 3.306, 8.451], [4.172, 9.455, 9.068], [4.4, 9.679, 11.552], [0.996, 3.293, 12.389], [8.843, 7.321, 10.581], [3.676, 3.195, 10.028], [4.372, 7.085, 10.328], [0.199, 6.823, 6.023], [8.494, 9.266, 6.594], [4.538, 7.1, 5.544], [6.724, 8.22, 5.023], [5.971, 1.16, 12.388], [2.686, 5.37, 12.288], [7.877, 6.436, 6.657], [0.592, 8.653, 8.588], [2.185, 3.729, 10.294], [10.077, 9.801, 9.072], [9.022, 0.388, 9.595], [0.901, 8.326, 13.626], [6.378, 4.291, 17.948], [7.638, 0.006, 8.833], [7.298, 7.398, 11.05], [6.599, 3.706, 13.387], [3.407, 5.007, 6.524], [8.854, 4.558, 8.452], [0.027, 7.852, 12.39], [5.357, 8.448, 5.962], [8.896, 4.685, 13.274], [4.016, 9.436, 6.304], [2.381, 7.688, 13.567], [8.147, 7.855, 5.812], [7.968, 3.675, 6.193], [6.979, 1.038, 6.485], [7.304, 10.127, 7.306], [4.484, 0.81, 11.77], [5.225, 5.7, 9.962], [8.724, 2.17, 13.219], [4.506, 4.257, 7.44], [0.11, 7.644, 7.425], [5.345, 5.358, 8.353], [7.717, 1.639, 16.034], [3.329, 9.028, 7.752], [9.567, 7.525, 5.044], [6.842, 2.643, 6.821], [8.026, 3.446, 10.878], [3.591, 1.54, 12.919], [1.668, 5.4, 14.688], [8.034, 3.486, 12.527], [4.679, 4.331, 10.659], [1.029, 9.934, 13.71], [6.684, 5.966, 10.587], [1.514, 4.505, 11.514], [10.134, 10.346, 15.868], [4.13, 1.695, 10.445], [10.361, 4.023, 23.696], [4.999, 1.349, 19.398], [9.723, 8.286, 19.609], [10.36, 10.713, 22.171], [5.11, 9.595, 21.883], [6.929, 5.572, 20.128], [8.83, 8.412, 15.902], [5.109, 6.873, 21.684], [5.11, 4.343, 21.874], [6.858, 4.024, 23.694], [10.096, 5.308, 20.003], [8.61, 9.598, 21.878], [5.321, 6.949, 19.618], [6.86, 5.462, 22.164], [10.362, 6.829, 23.636], [10.358, 1.58, 23.648], [5.062, 0.161, 17.78], [1.609, 9.593, 21.879], [6.036, 3.006, 18.854], [3.432, 5.464, 20.102], [1.609, 8.121, 23.268], [3.286, 2.317, 18.609], [6.418, 10.629, 16.2], [8.611, 4.348, 21.882], [5.198, 1.205, 15.178], [6.803, 10.8, 20.052], [6.054, 4.137, 16.333], [3.569, 9.08, 17.161], [5.118, 1.622, 21.687], [8.61, 6.876, 21.681], [3.357, 9.269, 23.698], [7.075, 7.992, 19.314], [1.338, 6.745, 18.769], [5.197, 8.863, 15.859], [4.92, 2.592, 13.943], [1.61, 2.874, 23.272], [8.556, 6.592, 19.238], [5.109, 8.122, 23.271], [1.826, 9.613, 18.437], [2.956, 7.265, 16.529], [10.362, 5.46, 22.165], [3.36, 6.827, 23.64], [1.614, 6.87, 21.682], [10.358, 9.271, 23.695], [3.36, 10.708, 22.17], [1.197, 8.406, 19.795], [6.859, 6.83, 23.639], [6.86, 9.272, 23.696], [8.611, 1.628, 21.687], [1.611, 1.22, 19.405], [1.612, 4.341, 21.878], [4.04, 8.211, 18.931], [3.361, 4.021, 23.695], [3.361, 5.459, 22.165], [8.609, 8.126, 23.266], [5.111, 2.876, 23.269], [3.362, 1.579, 23.639], [8.477, 10.028, 19.295], [1.606, 1.621, 21.69], [8.043, 9.633, 17.373], [8.845, 1.545, 18.541], [6.86, 10.714, 22.172], [9.572, 1.769, 16.601], [0.675, 3.067, 19.678], [7.065, 7.699, 12.614], [8.61, 2.875, 23.273], [2.128, 4.579, 17.396], [9.375, 7.027, 17.299], [6.864, 1.581, 23.647], [9.729, 3.757, 15.953], [3.362, 0.356, 20.157], [1.724, 4.829, 19.353], [0.937, 1.844, 15.05], [7.527, 9.624, 14.62], [3.652, 3.512, 15.257], [10.454, 10.601, 20.088], [8.006, 4.621, 18.088], [0.904, 1.621, 17.586], [0.156, 3.636, 14.089], [0.961, 6.393, 16.565], [6.459, 8.571, 10.276], [7.838, 0.323, 12.858], [7.837, 4.737, 15.253], [2.52, 2.471, 16.604], [4.042, 5.346, 16.332], [7.535, 6.905, 15.364], [5.327, 5.606, 18.071], [5.928, 7.746, 14.28], [2.457, 10.395, 15.942], [0.102, 7.83, 14.994], [4.334, 6.137, 14.314], [9.062, 3.266, 19.723]]}, "notes_on_the_results": {"known_limit": "Where our DFT code holds a lanthanide's 4f shell in the core, it uses pslibrary's PAW files with an added f projector. That projector was set by agreement with VASP, so a repeat in VASP isn't wholly independent. "}, "run_times": ["melt and quench of 2 cells with the learned potential PET-MAD, 64 runs (164 atoms): 1,989 to 6,169 s each on 4 vCPUs (AMD EPYC, Intel Xeon).", "r²SCAN relaxation in our DFT code, 128 runs (164 atoms): 141 to 1,187 s each on 16 vCPUs (AMD EPYC, Intel Xeon).", "HSE06 single point in our DFT code, 4 runs (164 atoms): 423 to 1,317 s each on 16 vCPUs (AMD EPYC, Intel Xeon)."]}